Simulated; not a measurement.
{"formula": "Sr3O2(PO4)", "space_group": "Cmc2_1", "property": "electronic permittivity and Born charges", "method": {"name": "HSE06 perturbation theory, with the ions held, on the structure from r²SCAN, in its magnetic order and averaged over that order's domains", "program": "dft", "known_error": "In our tests of HSE06 on 15 magnetic insulators, beside four in which it gave no value or didn't finish, the electronic permittivity was typically 6% from the measured one, and no crystal's mean error was much over 10%, except in two compounds of Eu, whose values were 20 and 51% too high."}, "notes": ["The indices and the reflectance, at normal incidence, hold well below the gap and above the vibrations, and the polarisability is by Clausius and Mossotti's relation. A single permittivity is a mean over directions, and the single index and the reflectance follow from the mean electronic permittivity. The principal indices are listed lowest first, and the birefringence is their spread.", "Tensors have x along a and y in the plane of a and b, and a Born tensor is that of the atom at its site's listed position, with a row for each direction of the field. An element's sites are numbered in the structure's order.", "The structure's stability wasn't tested in HSE06.", "The remaining notes are on the crystal's structure and ground state.", "Where the moments lie on non-metals, the gap in r²SCAN can be far narrower than a hybrid functional's.", "r²SCAN can choose the wrong magnetic order, or give one to a crystal that really has none."], "caution": "The crystal's structure or ground state is in some doubt; see the notes after the results.", "values": {"electronic_permittivity": 4.64, "refractive_index": 2.15, "principal_refractive_indices": [1.628, 1.643, 2.925], "birefringence": 1.297, "reflectance_below_the_gap": 0.134, "electronic_polarisability_Å3_per_formula_unit": 21.0, "electronic_permittivity_tensor": [[2.7, 0, 0], [0, 2.65, 0], [0, 0, 8.56]], "born_charges_e": [{"site": "Sr1", "mean": 2.35, "tensor": [[2.28, 0, 0], [0, 2.32, -0.32], [0, -0.05, 2.45]]}, {"site": "Sr2", "mean": 2.44, "tensor": [[2.57, 0.32, 0.16], [0.29, 2.36, -0.09], [0.06, 0.01, 2.4]]}, {"site": "P", "mean": 3.24, "tensor": [[3.1, 0, 0], [0, 3.16, -0.04], [0, 0.05, 3.47]]}, {"site": "O1", "mean": -1.8, "tensor": [[-1.39, 0, 0], [0, -1.36, 0.06], [0, -0.01, -2.63]]}, {"site": "O2", "mean": -1.71, "tensor": [[-1.46, 0, 0], [0, -2.2, -0.3], [0, -0.25, -1.49]]}, {"site": "O3", "mean": -1.77, "tensor": [[-2.03, 0.41, -0.29], [0.44, -1.74, 0.1], [-0.26, 0.09, -1.52]]}, {"site": "O4", "mean": -1.72, "tensor": [[-1.8, -0.04, -0.04], [-0.06, -1.58, -0.11], [-0.03, -0.07, -1.78]]}]}, "structure": {"cell": {"a": 9.858, "b": 12.393, "c": 5.258}, "sites": [["Sr", "4a", 0, 0.1047, 0], ["Sr", "8b", 0.1942, 0.3881, 0.0348], ["P", "4a", 0, 0.3037, 0.5776], ["O", "4a", 0, 0.2958, 0.284], ["O", "4a", 0, 0.4223, 0.6714], ["O", "8b", 0.1276, 0.2471, 0.688], ["O", "8b", 0.1633, 0.0084, 0.2691]], "relaxed_in": "r²SCAN", "starting_structure": "a calculated one from the Alexandria database"}, "ground_state": {"method": "r²SCAN", "program": "dft", "energy_above_hull_meV_per_atom": 101, "magnetic_order": "antiferromagnetic"}, "notes_on_the_results": {"notes": ["The remaining notes are on the crystal's structure and ground state.", "In its magnetic order, a distortion strains the crystal by up to 0.4% and shifts atoms by up to 0.08 Å, which is averaged out in the structure that is given."]}, "run_times": {"this_property": ["HSE06 single point (40 atoms, 2×2×2 k-mesh, spin-polarised): 43 s on 16 vCPUs (Intel Xeon).", "HSE06 DFPT permittivity and Born charges with their ground state (40 atoms, 2×2×2 k-mesh, further k-points of its own for the field's response, spin-polarised): 7.0 min on 32 vCPUs (AMD EPYC).", "Together these used 3.9 vCPU-hours."]}}